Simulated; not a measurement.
{"formula": "PdSn2", "space_group": "I4_1/acd", "property": "relaxed structure and ground state", "method": {"name": "r²SCAN+rVV10", "program": "dft", "spin_orbit_shift_from": {"band gap": "r²SCAN+rVV10+SOC", "formation energy": "r²SCAN+rVV10+SOC"}, "in_general": "The crystal is relaxed with density functional theory in a plane-wave PAW code, using r²SCAN+rVV10, with spin. That is r²SCAN, a meta-GGA functional, with the nonlocal rVV10 term for dispersion forces. DFT starts from a learned potential's guess (PET-MAD or PET-OMat) where that lies near the starting structure, and from the starting structure too where the guess goes far. A few collinear magnetic orders are tried wherever a moment survives, and the relaxation keeps the starting symmetry unless such an order lowers it. All this is at 0 K, for perfectly ordered crystals, without zero-point energy, spin–orbit coupling or a Hubbard U."}, "structure": {"origin_choice": 2, "cell": {"a": 6.503, "c": 24.427}, "sites": [["Pd", "16d", 0, 0.25, 0.3166], ["Sn", "16e", 0.2505, 0, 0.25], ["Sn", "16f", 0.1586, 0.4086, 0.125]], "relaxed_in": "r²SCAN+rVV10", "starting_structure": "a measured one from the Crystallography Open Database", "before_relaxation": {"space_group": "I4_1/acd", "origin_choice": 2, "cell": {"a": 6.491, "c": 24.353}, "sites": [["Pd", "16d", 0, 0.25, 0.3167], ["Sn", "16e", 0.2474, 0, 0.25], ["Sn", "16f", 0.1578, 0.4078, 0.125]]}}, "values": {"volume_Å3_per_atom": 21.52, "density_g_per_cm3": 8.84, "formation_energy_eV_per_atom": -0.367, "cohesive_energy_eV_per_atom": 4.16, "band_gap_eV": 0.0, "formation_energy_with_spin_orbit_eV_per_atom": -0.36, "band_gap_with_spin_orbit_eV": 0.0, "magnetic_order": "none"}, "measured": ["Measured at an unlisted temperature: a = 6.491 Å and c = 24.353 Å (Solid State Sciences 6, 147, 2004; COD 1536200). The relaxed volume is 0.7% larger. In the measured cell, the relaxed fractional coordinates put every atom within 0.02 Å of its measured place."], "notes_on_the_results": {"notes": ["Relaxed PdSn₂: space group I4_1/acd, 24 atoms in the primitive cell, 21.52 Å³ per atom, 8.84 g/cm³", "Neighbours: Pd has 8 Sn (2 at 2.81, 2 at 2.82 and 4 at 2.83 Å) and 1 Pd at 2.86 Å. Sn1 has 4 Pd (2 at 2.81 and 2 at 2.82 Å) and 6 Sn (2 at 3.17 and 4 at 3.25 Å). Sn2 has 4 Pd at 2.83 Å and 3 Sn (1 at 2.92 and 2 at 3.17 Å).", "Formation energy: −0.367 eV per atom, from fcc Pd (space group Fm-3m, ferromagnetic in r²SCAN+rVV10, unlike the real metal; the moments lower it by about 10 meV per atom) and grey Sn (space group Fd-3m).", "Magnetism: no moments. No lower state came from starting with parallel spins.", "Band gap (r²SCAN+rVV10): none, so it is a metal. The density of states at the Fermi level, averaged over about 0.1 eV, is 0.34 per eV per atom.", "In r²SCAN+rVV10 it is a metal with spin–orbit coupling and without it. The coupling hardly changes the density of states at the Fermi level.", "In r²SCAN+rVV10 the coupling raises the formation energy by 0.007 eV per atom, to −0.360."]}, "run_times": {"this_calculation": ["The learned potential PET-MAD, first guess at the structure, which DFT may not use (24 atoms): 11 s on 4 vCPUs (AMD EPYC).", "r²SCAN+rVV10 single point, 5 runs (24 atoms): from 14 s (64 k-points, light settings) to 63 s (243 k-points) on 4 vCPUs, summing to 2.9 min.", "r²SCAN+rVV10 relaxation (24 atoms, 72 k-points, 6 steps): 4 s on one H100 GPU.", "r²SCAN+rVV10 single point with band energies (24 atoms, 100 k-points, bands at 58 k-points): 73 s on 4 vCPUs (Intel Xeon 6975P-C).", "r²SCAN+rVV10 single point with density of states (24 atoms, 75 k-points, 600-point k-mesh for the density of states): 1.7 min on 4 vCPUs (Intel Xeon Platinum 8488C).", "r²SCAN+rVV10+SOC single point with density of states (24 atoms, 75 k-points, 600-point k-mesh for the density of states): 2.4 min on 16 vCPUs (Intel Xeon).", "Together these used 63 vCPU-minutes and 4 s of an H100."]}}